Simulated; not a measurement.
{"formula": "Nb2MoIn", "space_group": "P4/mmm", "property": "plasma frequency and Fermi velocity", "method": {"name": "r²SCAN", "program": "The DFT code and BoltzTraP2 26.3.1", "known_error": "In our tests on 28 metals, its plasma frequencies missed the measured ones by 13% in the median and were mostly too high, most of all in the magnets Fe and FeSn, at 1.7 and 2.6 times the measured."}, "notes": ["BoltzTraP2 interpolated the bands from 256 irreducible k-points. The sums over the Fermi surface are at 300 K, without spin–orbit coupling. The plasma frequency is Drude's, unscreened. All electrons are taken to have one mean free path λ, which isn't calculated. Correlations that make electrons heavier are left out."], "structure": {"cell": {"a": 3.362, "c": 6.436}, "sites": [["Nb", "2g", 0, 0, 0.2232], ["Mo", "1c", 0.5, 0.5, 0], ["In", "1d", 0.5, 0.5, 0.5]], "relaxed_in": "r²SCAN", "starting_structure": "a calculated one from the Alexandria database"}, "values": {"plasma_frequency_eV": 4.38, "rms_fermi_velocity_1e5_m_per_s": 4.41, "resistivity_times_mean_free_path_1e-16_ohm_m2": 12.1, "lowest_plasma_frequency_eV": 3.31, "highest_plasma_frequency_eV": 4.82, "resistivity_times_mean_free_path_along_best_axis_1e-16_ohm_m2": 10.5, "resistivity_times_mean_free_path_along_worst_axis_1e-16_ohm_m2": 17.2}, "ground_state": {"method": "r²SCAN", "program": "dft", "energy_above_hull_meV_per_atom": 72, "magnetic_order": "none"}, "notes_on_the_results": {"notes": ["The plasma frequency is 4.82 eV in the ab plane and 3.31 along c, with a root mean square of 4.38. On their own k-mesh, these sums have 0.69 states per eV and atom at the Fermi level.", "The resistivity times λ is 10.5 × 10⁻¹⁶ Ω m² in the ab plane and 17.2 along c, with a harmonic mean of 12.1."]}, "run_times": {"this_property": ["r²SCAN single point with band energies, 3 runs (4 atoms, 576 k-points): from 8 s (bands at 320 k-points) to 11 s (bands at 256 k-points) on 4 vCPUs, summing to 28 s.", "BoltzTraP2, band interpolation and Boltzmann transport, 2 runs (4 atoms, 4 bands): 5 s (105 irreducible k-points) and 6 s (256 irreducible k-points) on 4 vCPUs (AMD EPYC).", "Together these used 2.6 vCPU-minutes."]}}